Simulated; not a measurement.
{"formula": "Mg2Zr2Ti", "space_group": "I4/mmm", "property": "relaxed structure and formation energy", "method": {"name": "r²SCAN", "program": "dft", "known_error": "On alloys and other crystals with few anions or none in our tests, it missed measured formation enthalpies by 0.05 eV per atom and volumes by 1.5% on average. Its competing phases and elements may have used any of our builds. Put on one zero, their energies agreed within 0.13 meV per atom in nine of ten, but about one magnetic run in fifty ended in another state."}, "notes": ["A learned potential took the relaxation's first steps, and DFT finished it. No distortion of lower symmetry was looked for, except any that an order of spins or orbitals brings, so the crystal may be unstable against one.", "The hull is built from a list of measured and predicted phases of these elements, in the same method. Most of those were relaxed by a learned potential and then loosely by DFT, which in a few left the potential's cell as it was.", "In our tests the cohesive energies of 22 transition metals missed by 0.4 eV per atom on average, and a compound carries its elements' errors in proportion.", "The states at the Fermi level are averaged over about 0.1 eV.", "The formation energy is relative to hcp Mg, ω-Zr (lower in r²SCAN than its usual form) and ω-Ti (lower in r²SCAN than its usual form).", "Our list of phases has no other structure of this formula, so none was compared."], "structure": {"cell": {"a": 3.045, "c": 23.453}, "sites": [["Mg", "4e", 0, 0, 0.1978], ["Zr", "4e", 0, 0, 0.4105], ["Ti", "2a", 0, 0, 0]], "relaxed_in": "r²SCAN", "before_relaxation": {"source": "a calculated one from the Alexandria database", "space_group": "I4/mmm", "cell": {"a": 3.061, "c": 23.214}, "sites": [["Mg", "4e", 0, 0, 0.1978], ["Zr", "4e", 0, 0, 0.4101], ["Ti", "2a", 0, 0, 0]]}}, "values": {"formation_energy_eV_per_atom": -0.013, "energy_above_hull_meV_per_atom": 6, "cohesive_energy_eV_per_atom": 3.91, "band_gap_eV": 0.0, "states_at_fermi_level_per_eV_per_atom": 0.59, "unenhanced_sommerfeld_coefficient_mJ_per_K2_per_mol_of_atoms": 1.4, "density_g_per_cm3": 4.26, "volume_Å3_per_atom": 21.75, "magnetic_order": "none", "dimensions_of_bonding": 3, "is_polar": false, "nearest_neighbours_Å": {"Zr–Ti": 3.01, "Mg–Mg": 3.05}, "neighbours": {"Mg": "8 Mg (4 at 3.05 and 4 at 3.26 Å) and 4 Zr at 3.33 Å [cuboctahedron]", "Zr": "4 Ti at 3.01 Å, 4 Zr at 3.05 Å and 4 Mg at 3.33 Å [cuboctahedron]", "Ti": "8 Zr at 3.01 Å and 4 Ti at 3.05 Å [cuboctahedron]"}, "lowest_mixture_of_other_formulas": [{"formula": "MgZr", "space_group": "P4/nmm", "share_of_atoms": 0.8, "formation_energy_eV_per_atom": -0.023, "structure_is_from": "OQMD"}, {"formula": "Ti", "share_of_atoms": 0.2}], "energy_above_that_mixture_meV_per_atom": 6}, "notes_on_the_results": {"notes": ["The relaxed crystal is itself among the listed phases, one from Alexandria.", "No lower state came from starting with parallel or opposed spins."]}, "run_times": {"relaxation_and_ground_state": ["The learned potential PET-MAD, first guess at the structure, which DFT may not use (5 atoms): 10 s on 4 vCPUs (AMD EPYC).", "r²SCAN single point, 11 runs: from 7 s (5 atoms, 81 k-points, spin-polarised) to 18 s (10 atoms, 144 k-points, spin-polarised, light settings) on 4 vCPUs (AMD EPYC), summing to 2.1 min.", "r²SCAN single point (10 atoms, 196 k-points, spin-polarised, light settings): 9 s on 16 vCPUs (AMD EPYC).", "r²SCAN relaxation (5 atoms, 400 k-points, 8 steps): 25 s on 4 vCPUs (AMD EPYC).", "r²SCAN single point with band energies (5 atoms, 400 k-points, bands at 198 k-points): 13 s on 4 vCPUs (AMD EPYC).", "Together these used 14 vCPU-minutes."]}}